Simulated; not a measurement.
{"formula": "CoTa2F12", "space_group": "P-1", "property": "Bader charges", "method": {"name": "r²SCAN+U+rVV10 (U = 2.3 eV on Co), with Bader's analysis of the density", "program": "our DFT code", "known_error": "In our tests on over 100 crystals, our DFT code's and VASP's mean charges of an element differed by 0.01 e in the median, and by about 0.3 e at most, in perchlorates, where our DFT code's match a calculation with all the electrons."}, "notes": ["Sites are numbered by element in the order of the structure's list, and are given only where an element's atoms differ by 0.05 e or more.", "A Bader charge is not an oxidation state: in a salt it's usually smaller, and in an alloy it also counts how the atoms share the space.", "Our own script averages the atoms' charges, and gives any maximum of the density on a bond between two like atoms of a non-metal or metalloid to those atoms.", "The values leave out spin–orbit coupling.", "The remaining notes are on the crystal's structure and ground state.", "In our tests on five chlorides and bromides, the gap in r²SCAN with a U was up to 1.5 eV too narrow. We have tested no fluoride, whose gap may be several eV too narrow.", "r²SCAN+U+rVV10 can choose the wrong magnetic order, or give one to a crystal that really has none."], "caution": "The crystal's structure or ground state is in some doubt; see the notes after the results.", "values": {"mean_charges_e": {"Co": 1.61, "Ta": 3.28, "F": -0.68}, "charges_of_unlike_sites_e": {"F1": -0.63, "F2": -0.73, "F3": -0.72, "F4": -0.74, "F5": -0.63, "F6": -0.64}, "mean_basin_volumes_Å3": {"Co": 9.1, "Ta": 8.7, "F": 14.2}}, "structure": {"cell": {"a": 4.928, "b": 5.356, "c": 8.701, "alpha": 74.64, "beta": 90.34, "gamma": 63.88}, "sites": [["Co", "1a", 0, 0, 0], ["Ta", "2i", 0.2627, 0.5161, 0.7289], ["F", "2i", 0.0299, 0.263, 0.4502], ["F", "2i", 0.0078, 0.7377, 0.8673], ["F", "2i", 0.0664, 0.2644, 0.8028], ["F", "2i", 0.4536, 0.7413, 0.0673], ["F", "2i", 0.4541, 0.7503, 0.7096], ["F", "2i", 0.463, 0.7359, 0.3708]], "relaxed_in": "r²SCAN+U+rVV10 (U = 2.3 eV on Co)", "starting_structure": "a guess, made by putting other elements into another crystal's structure, and relaxing or resizing it with learned potentials"}, "ground_state": {"method": "r²SCAN+U+rVV10", "program": "our DFT code", "energy_above_hull_meV_per_atom": 0, "magnetic_order": "ferromagnetic", "kind_of_order_is_decided_in_this_method": false}, "notes_on_the_results": {"notes": ["The remaining notes are on the crystal's structure and ground state.", "The magnetic order is undecided, since the lowest states are too close to rank with confidence."]}, "run_times": {"this_property": ["Our DFT code, r²SCAN+U+rVV10 single point with Bader charges (15 atoms, 224 k-points, spin-polarised): 48 s on 16 vCPUs (AMD EPYC)."]}}